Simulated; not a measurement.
{"material": "amorphous SiO₂/largely crystalline HfO₂ with an oxide layer of 50% Al and 50% Bi", "family": "dipole layers between amorphous silica and largely crystalline hafnia", "design": {"dopant": "Bi", "codopant": "Al", "share": 50}, "added_cations_1e14_per_cm2": {"Al": 3.63, "Bi": 3.63}, "method": "Learned potentials made this structure. NEP89 quenched the two films, and PET-MAD relaxed them, and then, with every mass set to 25 u, melted the middle of the stack at 5000 K, held it at 3200 K for 4.5 ps, cooled it to 1400 K in 9 ps and then to 100 K, and relaxed it. r²SCAN at 500 eV (PAW, Γ point, dipole correction) then relaxed it for up to 12 steps, towards 0.12 eV/Å. Atoms tagged 0 stayed where the potentials put them, and those tagged 2 moved as one body. The undoped stacks' and crystalline oxides' values were calculated beforehand in the DFT code, with the same PAW files. A threshold shift is the vacuum step of a blank, which is the same stack with a layer of HfO₂, less this stack's.", "check_against_measurements": "This method missed its check: for six elements, differences between mean shifts were 0.32 V off, where 0.25 was allowed and predicting no change gives 0.44. That supports a large change's direction, and not its size. The other quantities are unchecked. Measured with Al alone, in other stacks: +40 mV for each 10¹⁴/cm² (Suarez-Segovia et al., IEEE Electron Device Letters), and +0.12 V for 0.56 nm of its oxide (Zheng et al., IEEE Transactions on Electron Devices, 2022). No measured shift was compared for Bi.", "limits": "There is no silicon channel, gate metal or fixed charge, and the layer was put at the interface by hand. The potentials have no explicit long-range electrostatics. PET-MAD's energies favour large dipoles more than r²SCAN's do, so it probably exaggerates differences between layers. The slab's free faces can set its gap. The melt's height is fixed by an assumed volume for each oxide, which the added thickness mostly repeats.", "note": "This is one small glass. Its step scatters from glass to glass by 0.6 to 1.2 V, depending on the layer, so only the mean of many is a prediction. A state's shares are as the DFT code divides it among the atoms, and another division would give other shares.", "zero_of_the_shifts": "The blank only adds HfO₂ to HfO₂, which should shift nothing, yet its vacuum step lies 0.26 ± 0.05 V from that of the stack with no layer, for an unknown cause. So the zero of these shifts is unsure by about that much, and those from the blank were mostly more negative than the measured ones.", "threshold_shift_of_all_cells_V": {"mean": -0.333, "standard_error": 0.073, "cells": 126, "mean_from_the_stack_with_no_layer": -0.07}, "r2SCAN": {"vacuum_step_hafnia_less_silica_eV": -1.432, "slab_gap_eV": 4.148, "highest_filled_state_shares": {"O": 0.95, "Si": 0.0, "Hf": 0.02, "Al": 0.02, "Bi": 0.01}, "lowest_empty_state_shares": {"O": 0.43, "Si": 0.01, "Hf": 0.08, "Al": 0.01, "Bi": 0.47}, "threshold_shift_V": 0.405, "largest_force_left_eV_per_angstrom": 0.119, "dopants": {"Al": {"effective_coordination_number": 4.16, "oxygen_bond_angstrom": 1.792, "share_of_its_oxygens_on_Si": 0.13, "share_of_its_oxygens_on_Hf": 0.67}, "Bi": {"effective_coordination_number": 3.3, "oxygen_bond_angstrom": 2.162, "share_of_its_oxygens_on_Si": 0.25, "share_of_its_oxygens_on_Hf": 0.58}}, "Si_O_Si_bridges": 44, "oxygens_on_one_Si": 8, "O_O_bonds": 0}, "structure_from_the_learned_potentials": {"cell_angstrom": [10.5, 10.5, 29.0], "elements": "O Si O Si O O O O O O Si O Si O O O O Si O Si O O O Si O O Si O O O O Si Si Si O O Si O Si O O O O O O O Si Si Si O Si O Si Si O Si O O O O Si O Si Si O O O O O O Si O O Hf O O O O O O O Hf O O Hf O O Hf Hf Hf Hf O O O O O Hf O O O O O Hf O Hf Hf Hf O Hf O Hf Hf O O O Hf O Hf Hf O O O O Hf O O O O O O Hf O O Hf O O Hf O O Hf Hf O O O O O Al O O Bi O O O Al O O O O Al Al Bi O Bi Bi", "tags": "10001100010110110101101110011001111100011100111000100111100001000000010011211212221112221112221121211221212112211211211221221222211222112112221111111111111111111111", "positions_angstrom": [[9.062, 2.683, 12.863], [8.499, 0.38, 6.394], [6.005, 5.307, 7.987], [9.253, 5.872, 6.929], [3.786, 3.817, 11.625], [6.285, 3.675, 10.363], [2.183, 1.842, 8.175], [8.112, 10.235, 7.838], [0.698, 2.908, 6.255], [6.21, 8.869, 9.043], [9.8, 2.844, 7.102], [7.21, 0.792, 12.697], [1.037, 1.902, 9.303], [5.594, 0.103, 7.368], [1.588, 3.231, 10.137], [9.744, 8.997, 9.699], [1.512, 9.627, 7.844], [6.232, 8.132, 10.471], [10.091, 1.973, 8.438], [9.214, 7.453, 9.78], [4.091, 3.94, 9.113], [7.318, 10.379, 5.382], [6.742, 0.773, 9.886], [2.966, 4.126, 10.226], [5.986, 9.363, 11.549], [7.854, 5.862, 6.097], [1.434, 7.113, 6.08], [0.525, 8.96, 11.966], [2.856, 8.339, 9.778], [1.994, 0.681, 5.815], [9.397, 4.352, 7.468], [0.775, 7.33, 12.084], [10.45, 9.961, 10.817], [8.838, 6.417, 16.789], [0.464, 6.496, 13.416], [4.964, 7.109, 10.754], [5.011, 2.874, 6.18], [5.503, 6.865, 5.879], [4.252, 7.87, 5.887], [7.706, 7.387, 10.516], [2.439, 7.26, 12.042], [1.005, 0.556, 10.205], [9.069, 6.907, 8.193], [4.816, 9.271, 5.171], [10.306, 6.747, 10.817], [2.675, 5.711, 10.132], [5.308, 3.205, 11.675], [2.5, 8.381, 8.236], [2.096, 2.129, 6.571], [8.59, 2.023, 6.372], [3.314, 7.083, 10.709], [5.71, 4.23, 5.598], [5.738, 3.947, 8.863], [8.82, 1.079, 12.804], [1.283, 4.697, 16.021], [6.261, 0.472, 11.429], [6.549, 2.695, 17.938], [1.685, 7.072, 7.7], [0.053, 6.23, 5.962], [9.991, 10.393, 6.088], [1.025, 9.971, 6.314], [5.996, 3.736, 13.02], [6.66, 10.376, 8.55], [6.28, 5.552, 6.386], [3.852, 8.416, 7.354], [5.303, 1.534, 5.298], [3.381, 3.003, 6.145], [5.571, 2.79, 7.724], [1.128, 8.597, 5.485], [9.326, 0.433, 11.419], [5.718, 0.02, 5.745], [2.946, 6.941, 5.394], [2.979, 5.329, 18.204], [8.234, 9.369, 18.349], [6.401, 9.23, 22.009], [4.681, 2.634, 19.778], [1.241, 7.96, 20.051], [6.398, 3.983, 22.01], [1.086, 5.401, 19.967], [8.151, 3.657, 23.821], [8.151, 8.909, 23.822], [4.649, 5.098, 22.304], [1.211, 0.188, 20.086], [2.792, 2.725, 17.894], [9.892, 1.669, 19.738], [9.9, 9.232, 22.005], [1.157, 1.215, 23.769], [8.149, 10.346, 22.296], [1.21, 4.125, 18.243], [2.93, 1.519, 19.686], [8.116, 4.156, 18.44], [9.903, 1.257, 21.814], [4.651, 1.215, 23.768], [2.897, 3.984, 22.011], [8.1, 2.659, 19.905], [9.776, 0.317, 18.273], [4.651, 10.345, 22.296], [8.034, 7.919, 19.889], [1.148, 3.655, 23.829], [6.304, 5.268, 18.358], [3.43, 9.654, 15.305], [6.4, 6.508, 21.819], [2.899, 7.761, 23.4], [8.172, 5.359, 20.153], [2.899, 2.508, 23.396], [4.611, 4.134, 18.419], [9.9, 2.511, 23.397], [4.947, 8.571, 16.992], [2.937, 0.834, 16.185], [1.145, 8.908, 23.823], [1.15, 5.096, 22.303], [9.957, 6.919, 19.776], [7.759, 7.53, 17.301], [2.902, 1.261, 21.808], [8.157, 0.138, 20.173], [2.88, 6.801, 19.634], [4.646, 3.655, 23.824], [6.404, 6.699, 19.751], [1.132, 9.493, 18.421], [9.903, 3.98, 22.01], [8.143, 1.218, 23.766], [6.31, 10.234, 18.453], [1.156, 6.468, 23.772], [1.149, 10.348, 22.295], [7.961, 10.233, 16.432], [2.904, 6.511, 21.816], [2.898, 9.236, 22.014], [9.899, 6.507, 21.819], [8.152, 6.467, 23.774], [9.895, 3.098, 18.111], [6.435, 1.361, 19.703], [6.398, 1.258, 21.81], [4.651, 8.905, 23.822], [6.401, 7.759, 23.401], [9.717, 5.725, 18.117], [1.206, 2.716, 19.834], [9.9, 7.763, 23.398], [4.592, 5.41, 20.193], [2.508, 8.051, 17.879], [6.398, 2.51, 23.394], [8.152, 5.097, 22.301], [4.65, 6.465, 23.778], [7.458, 2.555, 15.227], [4.622, 0.114, 20.215], [3.222, 0.06, 18.204], [9.948, 6.958, 15.797], [4.697, 9.481, 18.669], [4.717, 7.914, 19.566], [9.477, 0.302, 14.043], [3.126, 4.237, 14.896], [5.084, 1.582, 11.619], [2.584, 2.254, 14.907], [5.13, 1.057, 16.084], [0.927, 6.355, 15.13], [1.118, 0.044, 16.587], [4.798, 3.849, 16.306], [10.029, 8.336, 18.285], [2.578, 6.911, 15.337], [6.044, 2.552, 16.234], [3.299, 8.159, 16.263], [9.556, 1.112, 15.966], [8.134, 4.984, 16.417], [5.982, 9.713, 15.485], [7.916, 4.099, 13.884]]}, "structure_after_r2SCAN": {"cell_angstrom": [10.5, 10.5, 29.0], "elements": "O Si O Si O O O O O O Si O Si O O O O Si O Si O O O Si O O Si O O O O Si Si Si O O Si O Si O O O O O O O Si Si Si O Si O Si Si O Si O O O O Si O Si Si O O O O O O Si O O Hf O O O O O O O Hf O O Hf O O Hf Hf Hf Hf O O O O O Hf O O O O O Hf O Hf Hf Hf O Hf O Hf Hf O O O Hf O Hf Hf O O O O Hf O O O O O O Hf O O Hf O O Hf O O Hf Hf O O O O O Al O O Bi O O O Al O O O O Al Al Bi O Bi Bi", "tags": "10001100010110110101101110011001111100011100111000100111100001000000010011211212221112221112221121211221212112211211211221221222211222112112221111111111111111111111", "positions_angstrom": [[8.898, 2.932, 12.82], [8.499, 0.38, 6.394], [6.005, 5.307, 7.987], [9.253, 5.872, 6.929], [3.705, 3.831, 11.579], [6.251, 3.685, 10.368], [2.183, 1.842, 8.175], [8.112, 10.235, 7.838], [0.698, 2.908, 6.255], [6.188, 8.887, 9.058], [9.8, 2.844, 7.102], [7.184, 0.922, 12.663], [1.031, 1.937, 9.29], [5.594, 0.103, 7.368], [1.543, 3.306, 10.069], [9.632, 9.104, 9.719], [1.512, 9.627, 7.844], [6.213, 8.175, 10.496], [10.091, 1.973, 8.438], [9.178, 7.53, 9.749], [4.079, 3.985, 9.081], [7.318, 10.379, 5.382], [6.726, 0.804, 9.868], [2.934, 4.175, 10.174], [6.005, 9.421, 11.564], [7.854, 5.862, 6.097], [1.434, 7.113, 6.08], [0.476, 9.082, 11.933], [2.854, 8.382, 9.78], [1.994, 0.681, 5.815], [9.397, 4.352, 7.468], [0.713, 7.462, 12.028], [10.383, 10.083, 10.803], [8.484, 7.287, 16.534], [0.296, 6.702, 13.371], [4.936, 7.171, 10.815], [5.011, 2.874, 6.18], [5.503, 6.865, 5.879], [4.252, 7.87, 5.887], [7.684, 7.42, 10.513], [2.372, 7.312, 12.036], [1.005, 0.598, 10.192], [9.069, 6.907, 8.193], [4.816, 9.271, 5.171], [10.316, 6.854, 10.741], [2.671, 5.767, 10.116], [5.224, 3.238, 11.647], [2.5, 8.381, 8.236], [2.096, 2.129, 6.571], [8.59, 2.023, 6.372], [3.286, 7.13, 10.722], [5.71, 4.23, 5.598], [5.738, 3.947, 8.863], [8.776, 1.313, 12.763], [0.954, 5.407, 15.957], [6.241, 0.534, 11.41], [6.144, 3.547, 17.76], [1.685, 7.072, 7.7], [0.053, 6.23, 5.962], [9.991, 10.393, 6.088], [1.025, 9.971, 6.314], [5.861, 3.859, 12.972], [6.66, 10.376, 8.55], [6.28, 5.552, 6.386], [3.852, 8.416, 7.354], [5.303, 1.534, 5.298], [3.381, 3.003, 6.145], [5.571, 2.79, 7.724], [1.128, 8.597, 5.485], [9.328, 0.632, 11.409], [5.718, 0.02, 5.745], [2.946, 6.941, 5.394], [2.661, 6.173, 18.028], [7.917, 10.244, 18.161], [6.058, 10.103, 21.817], [4.35, 3.487, 19.624], [0.898, 8.802, 19.872], [6.055, 4.856, 21.818], [0.725, 6.257, 19.768], [7.808, 4.53, 23.629], [7.807, 9.781, 23.63], [4.305, 5.97, 22.112], [0.886, 1.031, 19.903], [2.493, 3.591, 17.77], [9.539, 2.545, 19.545], [9.556, 10.104, 21.813], [0.814, 2.088, 23.577], [7.806, 11.219, 22.104], [0.909, 4.942, 18.09], [2.602, 2.36, 19.501], [7.771, 5.03, 18.199], [9.559, 2.13, 21.622], [4.308, 2.088, 23.576], [2.554, 4.857, 21.819], [7.742, 3.523, 19.68], [9.468, 1.196, 18.063], [4.308, 11.218, 22.104], [7.656, 8.761, 19.64], [0.805, 4.528, 23.637], [5.954, 6.141, 18.135], [3.075, 10.35, 15.046], [6.057, 7.38, 21.627], [2.556, 8.634, 23.208], [7.823, 6.211, 19.953], [2.556, 3.381, 23.204], [4.284, 4.948, 18.218], [9.557, 3.384, 23.205], [4.603, 9.388, 16.842], [2.677, 1.513, 15.938], [0.802, 9.781, 23.631], [0.806, 5.968, 22.111], [9.591, 7.765, 19.581], [7.432, 8.456, 16.978], [2.559, 2.134, 21.616], [7.835, 1.004, 19.971], [2.54, 7.639, 19.445], [4.302, 4.528, 23.632], [6.035, 7.534, 19.568], [0.817, 10.305, 18.273], [9.56, 4.853, 21.818], [7.8, 2.091, 23.574], [5.975, 11.091, 18.253], [0.813, 7.34, 23.58], [0.805, 11.22, 22.103], [7.682, 11.098, 16.275], [2.561, 7.384, 21.624], [2.555, 10.108, 21.822], [9.556, 7.38, 21.627], [7.808, 7.34, 23.582], [9.564, 3.978, 17.943], [6.092, 2.23, 19.508], [6.055, 2.13, 21.618], [4.308, 9.778, 23.63], [6.058, 8.632, 23.209], [9.297, 6.627, 17.908], [0.869, 3.548, 19.676], [9.557, 8.636, 23.206], [4.262, 6.253, 20.002], [2.179, 8.869, 17.7], [6.055, 3.383, 23.202], [7.808, 5.97, 22.109], [4.307, 7.337, 23.586], [7.254, 3.264, 15.222], [4.285, 0.96, 20.021], [2.918, 0.9, 18.003], [9.658, 7.775, 15.574], [4.372, 10.324, 18.487], [4.364, 8.768, 19.4], [9.448, 0.648, 14.051], [2.746, 4.951, 14.729], [5.03, 1.609, 11.6], [2.162, 2.978, 14.772], [4.834, 1.794, 15.838], [0.623, 7.011, 15.076], [0.836, 0.791, 16.424], [4.449, 4.593, 16.082], [9.686, 9.198, 18.115], [2.264, 7.608, 15.23], [5.72, 3.308, 16.043], [2.982, 8.914, 16.085], [9.429, 1.84, 15.777], [7.785, 5.848, 16.182], [5.806, 10.421, 15.374], [7.76, 4.49, 13.654]]}, "run_times": ["melt and quench of 2 cells with the learned potential PET-MAD, 64 runs (164 atoms): 3,528 to 5,524 s each on 4 vCPUs (AMD EPYC).", "r²SCAN relaxation, 128 runs (164 atoms): 132 to 892 s each on 16 vCPUs (AMD EPYC, Intel Xeon).", "HSE06 single point, 4 runs (164 atoms): 434 to 742 s each on 16 vCPUs (AMD EPYC, Intel Xeon)."]}